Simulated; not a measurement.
{"formula": "Bi4Ti3O12", "space_group": "Pc", "property": "band gap", "method": {"name": "HSE06, without phonons or spin–orbit coupling, but for the values that name the coupling", "program": "dft", "known_error": "In our tests on 25 oxides of early transition metals to which it gave 2 to 4 eV, HSE06 missed the measured gap, mostly an edge of absorption, by 0.4 eV on average, and was usually too wide."}, "notes": ["The change that spin–orbit coupling makes to the gap is from HSE06 made self-consistent with it.", "HSE06's band edges weren't searched for again with the coupling, so its gap with that may really be narrower.", "Coordinates of k are in the reciprocal axes of the conventional cell."], "caution": "The crystal's structure or ground state is in some doubt; see the notes after the results.", "structure": {"cell": {"a": 16.789, "b": 5.41, "c": 5.464, "beta": 99.33}, "sites": [["Bi", "2a", 0, 0.227, 0], ["Bi", "2a", 0.154, 0.2712, 0.5815], ["Bi", "2a", 0.4459, 0.2464, 0.7437], ["Bi", "2a", 0.7114, 0.25, 0.8803], ["Ti", "2a", 0.3225, 0.2508, 0.2317], ["Ti", "2a", 0.5814, 0.2524, 0.3573], ["Ti", "2a", 0.8346, 0.252, 0.49], ["O", "2a", 0.0782, 0.4896, 0.8176], ["O", "2a", 0.0784, 0.01, 0.3177], ["O", "2a", 0.2183, 0.3041, 0.1861], ["O", "2a", 0.3347, 0.0352, 0.5378], ["O", "2a", 0.3584, 0.4838, 1.0006], ["O", "2a", 0.4656, 0.1856, 0.348], ["O", "2a", 0.5661, 0.4633, 0.6677], ["O", "2a", 0.6004, 0.0267, 0.1244], ["O", "2a", 0.6983, 0.3229, 0.4671], ["O", "2a", 0.8001, 0.0282, 0.2177], ["O", "2a", 0.8276, 0.4515, 0.8026], ["O", "2a", 0.9397, 0.191, 0.5527]], "relaxed_in": "r²SCAN", "starting_structure": "a calculated one from the Materials Project"}, "values": {"band_gap_eV": 3.83, "gap_type": "indirect", "valence_top_at": "zone-boundary point k = (0.5, 0.5, −0.5)", "conduction_bottom_at": "Γ", "least_direct_gap_eV": 3.98, "least_direct_gap_at": "Γ", "band_gap_with_spin_orbit_eV": 3.42, "least_direct_gap_with_spin_orbit_eV": 3.57}, "measured": ["Measured on Bi4Ti3O12 (phase not stated): band gap 3.1 eV.", "Measured on Bi4Ti3O12 (orthorhombic layered perovskite (Aurivillius), Aea2): band gap 3.33 eV (powder, UV-vis diffuse reflectance spectroscopy)."], "ground_state": {"method": "r²SCAN", "program": "dft", "energy_above_hull_meV_per_atom": 0, "band_gap_eV": 2.78, "band_gap_with_spin_orbit_eV": 2.65, "magnetic_order": "none"}, "notes_on_the_results": {"notes": ["The remaining notes are on the crystal's structure and ground state.", "The ground state's band edges weren't searched for again with spin–orbit coupling, so its gap with that may be too wide."]}, "run_times": {"this_property": ["HSE06 single point with band energies (38 atoms, 30 k-points, bands at 4 k-points): 99 s on 32 vCPUs (AMD EPYC).", "HSE06 single point with band energies (38 atoms, 9 k-points, bands at 3 k-points): 75 s on 16 vCPUs (AMD EPYC).", "HSE06+SOC single point with band energies (38 atoms, 9 k-points, bands at 3 k-points): 22 min on 8 vCPUs (AMD EPYC).", "Together these used 4.2 vCPU-hours."]}}